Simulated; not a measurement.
{"formula": "SrCaCuZn", "space_group": "R3m", "property": "Bader charges", "method": {"name": "r²SCAN+rVV10, with Bader's analysis of the density", "program": "our DFT code", "known_error": "In our tests on over 100 crystals, our DFT code's and VASP's mean charges of an element differed by 0.01 e in the median, and by about 0.3 e at most, in perchlorates, where our DFT code's match a calculation with all the electrons."}, "notes": ["A Bader charge is not an oxidation state: in a salt it's usually smaller, and in an alloy it also counts how the atoms share the space.", "Our own script averages the atoms' charges, and gives any maximum of the density on a bond between two like atoms of a non-metal or metalloid to those atoms.", "Electrons between the atoms, as in an electride, count as an atom's unless the density has a maximum there."], "values": {"mean_charges_e": {"Sr": 1.08, "Ca": 0.89, "Cu": -1.09, "Zn": -0.88}, "mean_basin_volumes_Å3": {"Sr": 29.8, "Ca": 30.2, "Cu": 28.9, "Zn": 29.9}}, "structure": {"cell": {"a": 4.278, "c": 22.488}, "sites": [["Sr", "3a", 0, 0, 0], ["Ca", "3a", 0, 0, 0.176], ["Cu", "3a", 0, 0, 0.4274], ["Zn", "3a", 0, 0, 0.7609]], "relaxed_in": "r²SCAN+rVV10", "starting_structure": "a calculated one from the Alexandria database"}, "ground_state": {"method": "r²SCAN+rVV10", "program": "our DFT code", "energy_above_hull_meV_per_atom": 22, "magnetic_order": "none"}, "run_times": {"this_property": ["Our DFT code, r²SCAN+rVV10 single point with Bader charges (4 atoms, 2,048 k-points): 45 s on 4 vCPUs (AMD EPYC)."]}}